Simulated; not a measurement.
{"material": "AlN with Nd on 8.33% of the cation sites, stress-free", "series": ["AlN with 4 X on cation sites, in a cell of 48 formula units, stress-free: the element X changes", "AlN with n Nd on cation sites, in a cell of 48 formula units, stress-free: the number n changes"], "method": "Plane-wave PAW DFT in our DFT code, with static nuclei, in a neutral periodic cell of 48 formula units, Al44Nd4N48. Structures were searched with the learned potential PET-MAD, which also proposed the steps, and relaxed on r²SCAN+rVV10's forces at the k-point (¼, ¼, ¼). Values in r²SCAN, PBEsol and LDA are each relaxed again in that functional, on its own lattice, and HSE06's are single points on the r²SCAN+rVV10 structures. Energies, gaps and charges are taken on four k-points that include Γ, after a search for lower electronic states, which also tries spin in the main method, and in the others if the gap is narrow. A gap is between the last filled and the first empty level there, a defect's included. The smooth cutoff is centred at 570 eV, or 510 eV in HSE06. The cell's size and c/a are free, and it keeps its hexagonal shape. The cations are in one fixed quasi-random arrangement. The 4f shell of Nd is held in the core. Coordinations are Hoppe's effective ones, with their weighted bond lengths. The dopants' and vacancies' sites aren't searched again in the reversed state, so it can differ in energy. Uniform reversal is a climbing elastic band on which the columns of atoms along c are held in step. The atoms are otherwise free. A barrier is its top over the starting state. That top wasn't tested for a second unstable direction, so a lower way may lie beside it. The polarisation is half the charge that a reversal moves along c, by Berry phases. Those phases, and the images' and the reversed state's energies, are at (¼, ¼, ¼). The steepest slope is the field along c at which the band's own path would run downhill throughout. Nothing is relaxed in a field, so it only estimates the intrinsic coercive field. Real films switch by nuclei and moving walls, at lower fields. The free path holds no atoms, and its barrier depends on the cell's size. It was searched with PET-MAD, on which its way between the saddles rests. The other methods have only the saddle that is highest in the main one.", "known_errors": ["The checks against measurements give mean differences, for r²SCAN+rVV10 unless another method is named. Our marks were set beforehand. A value's is in brackets, and changes between compositions or stresses have to be within 50% of their size, with 80% going the right way.", "The polarisation, against the remanent one of AlScN, AlBN, AlYN, AlGdN, GaScN and ZnMgO films: 7% off on 15 values (mark 10%); the changes are 37% off; 6 of 6 go the right way. This met our marks.", "The steepest slope of a uniform reversal's energy against its polarisation, in stress-free cells, against alloy films' coercive fields: 4.0 times as large on 9 values (mark 50%). This missed our marks. In clamped AlScN it's 6 times. Films switch by nuclei and moving walls.", "That slope's relative changes, against those of coercive fields: the changes are 39% off; 12 of 14 go the right way. This met our marks.", "Barriers have no measured values. Other dopants weren't checked, nor the effects of vacancies.", "VASP's r²SCAN+rVV10 differs by 1% on 6 barriers (of 228 meV per formula unit on average).", "In undoped crystals, on 24 barriers (of 409 meV per formula unit on average), the differences from the RPA are 3% for r²SCAN+rVV10, 4% for r²SCAN, 8% for PBEsol, 4% for LDA and 2% for HSE06.", "The free path is searched twice, the second time harder, and the lower sound one is kept. ", "Our DFT code warns that the Berry phases' mesh is coarse, but 2×2×4 k-points changed 7 polarisations by 0.2% at most.", "Another quasi-random arrangement of the dopants changed 12 uniform barriers by 4% on average, and 19 meV per formula unit at most."], "starting_state": {"r²SCAN+rVV10": {"a_A": 3.175, "c_A": 5.058, "c_over_a": 1.593, "mean_u": 0.3832, "least_and_most_buckling_of_a_column_A": [0.38, 0.67], "volume_per_cation_site_A3": 22.07, "by_element": {"Al": {"coordination": 4.0, "bond_A": 1.902, "bader_charge_e": 2.49}, "Nd": {"coordination": 4.1, "bond_A": 2.271, "bader_charge_e": 1.85}, "N": {"coordination": 3.8, "bond_A": 1.907, "bader_charge_e": -2.44}}}, "gap_eV": {"r²SCAN+rVV10": 3.81, "HSE06": 4.58}}, "uniform_reversal": {"by the layered hexagonal structure": {"motion": "Each buckled layer flattens, and buckles the other way.", "barrier_meV_per_formula_unit": {"r²SCAN+rVV10": 260.5, "r²SCAN": 269.0, "PBEsol": 214.8, "LDA": 216.4, "HSE06": 253.9}, "polarisation_uC_per_cm2": {"r²SCAN+rVV10": 127.4, "r²SCAN": 127.1, "PBEsol": 126.1, "LDA": 128.2}, "steepest_slope_as_a_field_there_and_back_MV_per_cm": {"r²SCAN+rVV10": [31.6, 31.3], "r²SCAN": [32.2, 31.9], "PBEsol": [27.0, 26.8], "LDA": [27.7, 27.4]}, "reversed_state's_energy_meV_per_formula_unit": {"r²SCAN+rVV10": 1.0, "r²SCAN": 1.0, "PBEsol": 0.9, "LDA": 1.0}, "r²SCAN+rVV10": {"anions'_mean_travel_against_the_cations_A": 1.182, "effective_charge_of_an_anion_over_that_travel_e": -2.97, "images": {"charge_switched_uC_per_cm2": [0.0, 7.5, 18.1, 33.3, 55.4, 86.0, 125.4, 166.8, 198.3, 221.1, 236.7, 247.4, 254.8], "energy_meV_per_formula_unit": [0.0, 16.7, 61.3, 124.8, 194.4, 245.6, 260.5, 245.8, 195.7, 126.5, 62.2, 17.6, 1.0], "largest_force_left_eV_per_A": 0.03}}, "top": {"r²SCAN+rVV10": {"a_A": 3.359, "c_A": 4.308, "c_over_a": 1.283, "mean_u": 0.4983, "least_and_most_buckling_of_a_column_A": [0.0, 0.02], "volume_per_cation_site_A3": 21.04, "by_element": {"Al": {"coordination": 4.3, "bond_A": 1.948, "bader_charge_e": 2.51}, "Nd": {"coordination": 4.9, "bond_A": 2.284, "bader_charge_e": 1.84}, "N": {"coordination": 4.1, "bond_A": 1.954, "bader_charge_e": -2.46}}}, "gap_eV": {"r²SCAN+rVV10": 2.83, "HSE06": 3.53}}}}, "lowest_free_path_found": {"search": "PET-MAD relaxed 10 paths, towards 1 reversed state. The one that was kept, by its r²SCAN+rVV10 top, began as the route by the layered hexagonal structure, taken by single columns. It has 22 high summits in PET-MAD, of which r²SCAN+rVV10 refined 5.", "barrier_meV_per_formula_unit": {"r²SCAN+rVV10": 65.0, "r²SCAN": 60.1, "PBEsol": 66.3, "LDA": 69.5, "HSE06": 60.3}, "r²SCAN+rVV10": {"barrier_eV_per_cell": 3.12, "barrier_over_the_lowest_uniform_one": 0.25, "columns_at_the_top": {"under a fifth of the way": 9, "on their way": 1, "over four fifths of the way": 14}}, "top": {"r²SCAN+rVV10": {"a_A": 3.174, "c_A": 5.181, "c_over_a": 1.632, "mean_u": 0.5268, "least_and_most_buckling_of_a_column_A": [-0.71, 0.72], "volume_per_cation_site_A3": 22.6, "by_element": {"Al": {"coordination": 3.9, "bond_A": 1.894, "bader_charge_e": 2.5}, "Nd": {"coordination": 4.2, "bond_A": 2.304, "bader_charge_e": 1.88}, "N": {"coordination": 3.7, "bond_A": 1.899, "bader_charge_e": -2.44}}}, "gap_eV": {"r²SCAN+rVV10": 3.57, "HSE06": 4.33}}}, "changes": {"from": "AlN, stress-free", "the barrier to uniform reversal by the layered hexagonal structure, in meV per formula unit": {"r²SCAN+rVV10": 34.3, "r²SCAN": 34.2, "PBEsol": 20.3, "LDA": 22.3, "HSE06": 30.3, "methods_agree_on_the_sign": "yes"}, "the barrier on the lowest free path found, in meV per formula unit": {"r²SCAN+rVV10": -30.0, "r²SCAN": -31.3, "PBEsol": -26.2, "LDA": -26.5, "HSE06": -31.7, "methods_agree_on_the_sign": "yes"}, "the polarisation that reverses by the layered hexagonal structure, in μC/cm²": {"r²SCAN+rVV10": -7.6, "r²SCAN": -7.6, "PBEsol": -7.7, "LDA": -7.8, "methods_agree_on_the_sign": "yes"}}, "r²SCAN+rVV10_structure_at_the_top_by_the_layered_hexagonal_structure": {"cell_A": [[10.076, 0.0, 0.0], [0.0, 11.635, 0.0], [0.0, 0.0, 8.616]], "fractional_positions": {"Al": "0.9966 0.0039 0.9705; 0.1623 0.2511 0.9714; 0.0019 0.1668 0.2192; 0.1572 0.4159 0.2087; 0.9927 0.0022 0.4723; 0.1608 0.2532 0.4712; 0.0006 0.1672 0.7230; 0.1546 0.4177 0.7339; 0.9952 0.5004 0.9715; 0.1585 0.7521 0.9703; 0.0032 0.6663 0.2194; 0.1560 0.9154 0.2085; 0.9925 0.4988 0.4714; 0.1562 0.7533 0.4735; 0.0005 0.6636 0.7240; 0.1560 0.9165 0.7342; 0.3287 0.0002 0.9713; 0.5050 0.2389 0.9823; 0.3288 0.1714 0.2069; 0.5135 0.4047 0.2135; 0.5090 0.2413 0.4576; 0.3299 0.1660 0.7359; 0.3227 0.5064 0.9765; 0.4969 0.7546 0.9576; 0.3250 0.6797 0.2070; 0.5008 0.9221 0.2064; 0.5004 0.7559 0.4882; 0.3227 0.6785 0.7359; 0.5063 0.9200 0.7355; 0.6730 0.9986 0.9705; 0.8357 0.2467 0.9708; 0.6743 0.1602 0.2181; 0.8402 0.4075 0.2175; 0.6762 0.9970 0.4715; 0.8357 0.2467 0.4707; 0.6728 0.1578 0.7230; 0.8408 0.4118 0.7242; 0.6774 0.4952 0.9699; 0.8401 0.7536 0.9606; 0.8401 0.9205 0.2188; 0.6813 0.4930 0.4714; 0.8424 0.7546 0.4835; 0.6738 0.6675 0.7236; 0.8372 0.9185 0.7240", "Nd": "0.3304 0.9993 0.4708; 0.4971 0.4094 0.7234; 0.3319 0.5044 0.4663; 0.6660 0.6711 0.2225", "N": "0.9985 0.0060 0.2153; 0.1633 0.2510 0.2136; 0.0019 0.1647 0.4731; 0.1407 0.4092 0.4670; 0.9981 0.0039 0.7258; 0.1659 0.2524 0.7269; 0.9996 0.1674 0.9674; 0.1580 0.4155 0.9754; 0.9953 0.5021 0.2159; 0.1603 0.7512 0.2137; 0.0003 0.6615 0.4750; 0.1359 0.9081 0.4684; 0.9964 0.4996 0.7251; 0.1576 0.7549 0.7284; 0.9977 0.6645 0.9668; 0.1581 0.9171 0.9735; 0.3289 0.0029 0.1977; 0.5036 0.2369 0.2130; 0.3320 0.1950 0.4684; 0.5303 0.4014 0.4455; 0.3263 0.9978 0.7437; 0.5038 0.2179 0.7228; 0.3302 0.1706 0.9719; 0.5023 0.4110 0.9897; 0.3278 0.5068 0.1977; 0.4754 0.7665 0.2151; 0.3288 0.6984 0.4749; 0.5269 0.9105 0.4741; 0.3033 0.5159 0.7444; 0.4974 0.7525 0.7286; 0.3288 0.6766 0.9682; 0.5036 0.9211 0.9655; 0.6711 0.9957 0.2137; 0.8380 0.2448 0.2217; 0.6729 0.1595 0.4651; 0.8382 0.4107 0.4706; 0.6737 0.9968 0.7270; 0.8331 0.2468 0.7182; 0.6738 0.1632 0.9742; 0.8390 0.4092 0.9692; 0.6780 0.4790 0.2105; 0.8597 0.7636 0.2231; 0.6674 0.6634 0.4943; 0.8356 0.9183 0.4734; 0.6908 0.5043 0.7272; 0.8403 0.7543 0.7186; 0.6700 0.6693 0.9499; 0.8366 0.9166 0.9680"}}, "run_times": ["one route's r²SCAN+rVV10 relaxations and elastic bands in our DFT code, with starts and steps from PET-MAD (96 atoms): 759 s on 8 vCPUs (Intel Xeon).", "a search for paths with PET-MAD, and its r²SCAN+rVV10 saddles in our DFT code, 2 runs (96 atoms): 1,993 to 4,139 s each on 16 vCPUs (AMD EPYC, Intel Xeon).", "r²SCAN+rVV10 single points in our DFT code, with a search for lower electronic states and Bader charges (96 atoms): 610 s on 8 vCPUs (Intel Xeon).", "the phases, bands and saddle relaxed again in r²SCAN, in our DFT code, with steps from PET-MAD (96 atoms): 335 s on 8 vCPUs (Intel Xeon).", "r²SCAN single points in our DFT code, with a search for lower electronic states (96 atoms): 226 s on 8 vCPUs (Intel Xeon).", "the phases, bands and saddle relaxed again in PBEsol, in our DFT code, with steps from PET-MAD (96 atoms): 398 s on 8 vCPUs (Intel Xeon).", "PBEsol single points in our DFT code, with a search for lower electronic states (96 atoms): 204 s on 8 vCPUs (AMD EPYC).", "the phases, bands and saddle relaxed again in LDA, in our DFT code, with steps from PET-MAD (96 atoms): 345 s on 8 vCPUs (Intel Xeon).", "LDA single points in our DFT code, with a search for lower electronic states (96 atoms): 147 s on 8 vCPUs (Intel Xeon).", "HSE06 single points in our DFT code, with a search for lower electronic states (96 atoms): 1,844 s on 16 vCPUs (Intel Xeon).", "r²SCAN+rVV10 single points in our DFT code, with a search for lower electronic states and Berry phases (96 atoms): 345 s on 8 vCPUs (Intel Xeon).", "r²SCAN single points in our DFT code, with a search for lower electronic states and Berry phases (96 atoms): 286 s on 8 vCPUs (Intel Xeon).", "PBEsol single points in our DFT code, with a search for lower electronic states and Berry phases (96 atoms): 157 s on 8 vCPUs (AMD EPYC).", "LDA single points in our DFT code, with a search for lower electronic states and Berry phases (96 atoms): 182 s on 8 vCPUs (Intel Xeon)."]}